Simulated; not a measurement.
{"formula": "Sc2In3", "space_group": "Fdd2", "property": "optical response and colour of a metal", "method": {"name": "r²SCAN", "program": "dft", "known_error": "In our tests on 21 metals, its reflectance near 633 nm missed the measured one by 4 percentage points in the median, but by 19 to 28 in copper, TiN and AuAl₂, and in an earlier test by 38 in VN."}, "notes": ["The spectrum is that of independent particles, without local fields or spin–orbit coupling. The free electrons' damping isn't calculated, but taken as 0.1 eV. The transitions between bands are smeared by 0.1 eV, and their lifetimes, which would smooth peaks and dips, are left out.", "A reflectance is a flat surface's at normal incidence, and the colour is that of its mirror reflection in daylight. They and ε are means over polarisations. The film is free-standing and has that mean ε, and the sunlight is AM1.5G. The sphere is far smaller than the wavelength, and a value for a range is a mean over photon energy. The dip is the lowest clear local minimum from 390 to 750 nm, and its place is only rough.", "The lowest plasmon is taken as the first energy at which ε₁ rises through zero with an ε₂ under 2, or under 5 if that zero is sharp. The strongest peak of energy loss can lie far higher. Over 8 eV ε₁ often grazes zero, so the plasmon can be many eV wide, and another zero could have counted. Its energy hasn't been tested against measurement."], "caution": "The crystal's structure or ground state is in some doubt; see the notes after the results.", "values": {"unscreened_plasma_energy_of_free_electrons_eV": 3.08, "least_unscreened_plasma_energy_over_polarisations_eV": 2.6, "polarisation_of_plasmon_and_onset": "along c", "lowest_plasmon_eV": 12.52, "interband_onset_eV": null, "reflectance_percent": {"450 nm": 51, "550 nm": 51, "633 nm": 53, "650 nm": 54}, "permittivity_at_633_nm": {"ε1": -1.3, "ε2": 17}, "dip_in_reflectance": {"wavelength_nm": 400, "reflectance_percent": 46}, "interband_ε2": {"0.5 eV": 69, "0.75 eV": 48, "1 eV": 40, "1.25 eV": 30, "1.5 eV": 26, "2 eV": 17, "3 eV": 13, "5 eV": 10}, "plasmonic_quality_−ε1/ε2_at_633_nm": 0.07, "colour_CIELAB": {"L*": 77, "a*": 2, "b*": 1, "C*": 2}, "sunlight_absorbed_by_an_opaque_piece_percent": 42, "daylight_through_a_10_nm_film_percent": 27, "width_of_hyperbolic_range_eV": 0.0, "absorption_of_a_small_sphere_in_water_um2_per_um3": {"400 to 700 nm": 16, "700 to 1350 nm": 5.3}, "mean_interband_ε2_from_800_to_2500_nm": 40}, "structure": {"cell": {"a": 10.408, "b": 14.79, "c": 5.962}, "sites": [["Sc", "16b", 0.0547, 0.197, 0], ["In", "8a", 0, 0, 0.1005], ["In", "16b", 0.0594, 0.1091, 0.5187]], "relaxed_in": "r²SCAN", "starting_structure": "a calculated one from the Open Quantum Materials Database"}, "ground_state": {"method": "r²SCAN", "program": "dft", "energy_above_hull_meV_per_atom": 50, "magnetic_order": "none"}, "notes_on_the_results": {"notes": ["The free electrons' plasma energy is 3.08 eV (3.2 along a, 2.6 along b and 3.3 along c). The plasmon is given for light polarised along c, where the crystal conducts best. That polarisation's ε₁ first rises through zero at 0.91 eV, but with an ε₂ of 43 that is too damped to count as a plasmon. The lowest zero that is sharp, or has little loss, is the plasmon at 12.52 eV.", "For light polarised along c, the ε₂ of the transitions between bands is already over 1 at 0.3 eV, the lowest energy that is looked at, so no onset is given. A clear window, in which it stays under 1 just above the plasmon, is looked for only where the plasmon lies under 5 eV.", "At 633 nm, by axis, ε is 0.74 + 16i along a, −4.4 + 18i along b and −0.14 + 18i along c. Depending on the polarisation, it reflects 49% along a, 57% along b and 52% along c, a contrast of 8 points.", "The absorption of a small sphere of it in water has no strong, clear peak between 0.5 and 5 eV, but rises to 47 μm² per μm³ by 5 eV. The sphere's plasmon needs ε₁ near −3.5 and a small ε₂.", "From 1.89 eV to 3.09 eV, ε₁ is negative for one polarisation and positive for another, and that is the widest of several such stretches. But to count as hyperbolic it has to be larger in size than ε₂ in both, and no such range is 0.05 eV wide. Within that stretch it comes nearest at 2.20 eV, where ε is 2.5 + 16i along a, −2.2 + 14i along b and −1.3 + 19i along c.", "The remaining notes are on the crystal's structure and ground state.", "Another structure of this formula, one from Alexandria in space group P4/m, lies 31 meV per atom below the crystal."]}, "run_times": {"this_property": ["r²SCAN single point with independent-particle optics (10 atoms, 324 k-points, 149 bands, k·p interpolation between the k-points): 94 s on 4 vCPUs (AMD EPYC)."]}}